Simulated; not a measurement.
{"formula": "CaMgGa3", "space_group": "I-4m2", "property": "optical response and colour of a metal", "method": {"name": "r²SCAN", "program": "dft", "known_error": "In our tests on 21 metals, its reflectance near 633 nm missed the measured one by 4 percentage points in the median, but by 19 to 28 in copper, TiN and AuAl₂, and in an earlier test by 38 in VN."}, "notes": ["The spectrum is that of independent particles, without local fields or spin–orbit coupling. The free electrons' damping isn't calculated, but taken as 0.1 eV. The transitions between bands are smeared by 0.1 eV, and their lifetimes, which would smooth peaks and dips, are left out.", "A reflectance is a flat surface's at normal incidence, and the colour is that of its mirror reflection in daylight. They and ε are means over polarisations. The film is free-standing and has that mean ε, and the sunlight is AM1.5G. The sphere is far smaller than the wavelength, and a value for a range is a mean over photon energy.", "The lowest plasmon is taken as the first energy at which ε₁ rises through zero with an ε₂ under 2, or under 5 if that zero is sharp. The strongest peak of energy loss can lie far higher. Over 8 eV ε₁ often grazes zero, so the plasmon can be many eV wide, and another zero could have counted. Its energy hasn't been tested against measurement."], "values": {"unscreened_plasma_energy_of_free_electrons_eV": 4.73, "least_unscreened_plasma_energy_over_polarisations_eV": 3.63, "polarisation_of_plasmon_and_onset": "across c", "lowest_plasmon_eV": 13.14, "interband_onset_eV": null, "reflectance_percent": {"450 nm": 59, "550 nm": 59, "633 nm": 57, "650 nm": 57}, "permittivity_at_633_nm": {"ε1": 4.0, "ε2": 29}, "interband_ε2": {"0.5 eV": 14, "0.75 eV": 17, "1 eV": 18, "1.25 eV": 26, "1.5 eV": 26, "2 eV": 28, "3 eV": 19, "5 eV": 5.7}, "colour_CIELAB": {"L*": 81, "a*": -1, "b*": 0, "C*": 1}, "sunlight_absorbed_by_an_opaque_piece_percent": 42, "daylight_through_a_10_nm_film_percent": 16, "width_of_hyperbolic_range_eV": 0.3, "absorption_of_a_small_sphere_in_water_um2_per_um3": {"400 to 700 nm": 11, "700 to 1350 nm": 5.6}, "mean_interband_ε2_from_800_to_2500_nm": 21}, "structure": {"cell": {"a": 4.26, "c": 11.369}, "sites": [["Ca", "2a", 0, 0, 0], ["Mg", "2c", 0, 0.5, 0.25], ["Ga", "2d", 0, 0.5, 0.75], ["Ga", "4e", 0, 0, 0.3919]], "relaxed_in": "r²SCAN", "starting_structure": "a calculated one, made by putting other elements into a structure from the Materials Project or the Crystallography Open Database and relaxing it with the learned potential PET-OMat"}, "ground_state": {"method": "r²SCAN", "program": "dft", "energy_above_hull_meV_per_atom": 0, "magnetic_order": "none"}, "notes_on_the_results": {"notes": ["The free electrons' plasma energy is 4.73 eV (5.2 across c and 3.6 along c). The plasmon is given for light polarised across c, where the crystal conducts best. That polarisation's ε₁ first rises through zero at 1.16 eV, but with an ε₂ of 13 that is too damped to count as a plasmon. The lowest zero that is sharp, or has little loss, is the plasmon at 13.14 eV.", "Up to 8 eV, the mean ε₂ of the transitions between bands has a local peak of 28 at 2.0 eV. For light polarised across c, the ε₂ of the transitions between bands is already over 1 at 0.3 eV, the lowest energy that is looked at, so no onset is given. A clear window, in which it stays under 1 just above the plasmon, is looked for only where the plasmon lies under 5 eV.", "At 633 nm, by axis, ε is 9.1 + 25i across c and −6.2 + 35i along c. Depending on the polarisation, it reflects 53% across c and 65% along c, a contrast of 12 points.", "Between 0.5 and 5 eV, a small sphere of it in water absorbs with its most prominent peak at 1.07 eV, where its cross-section for each volume is 6.7 μm² per μm³ and ε is −3.4 + 12i for the polarisation that absorbs most. By 5 eV that cross-section has risen further, to 83. The sphere's plasmon needs ε₁ near −3.5 and a small ε₂.", "From 0.63 eV to 0.93 eV the crystal is hyperbolic: ε₁ is negative for one polarisation and positive for another, and in both larger in size than ε₂. The loss matters least at 0.76 eV, where ε is −30 + 21i across c and 31 + 24i along c. Its lower end is set by the positive ε₁, and just beyond it ε is 18 + 19i along c. Its upper end is set by the negative ε₁, and just beyond it ε is −13 + 13i across c."]}, "run_times": {"this_property": ["r²SCAN single point with independent-particle optics (5 atoms, 576 k-points, 36 empty bands): 2.7 min on 4 vCPUs (AMD EPYC)."]}}